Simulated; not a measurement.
{"formula": "BaLaAuTe2Se", "space_group": "Cmcm", "property": "spin–orbit splittings at the band edges", "method": {"name": "r²SCAN with spin–orbit coupling", "program": "dft", "known_error": "In our tests on 11 semiconductors with no atom heavier than tellurium, r²SCAN's split-off energies were typically 5% under the measured ones (in Carrier and Wei, arXiv:cond-mat/0403409), while its gaps are usually too narrow, and its spin splittings have had only one test against measurement (Sakano et al., arXiv:1205.3005)."}, "notes": ["The bands, and so the gap, were made self-consistent with spin–orbit coupling, with no atom moved.", "The crystal has an inversion, which with time reversal keeps every level twofold, so no band's spins are split.", "Coordinates of k are in the reciprocal axes of the conventional cell.", "The remaining notes are on the crystal's structure and ground state.", "Without spin–orbit coupling, a narrow gap in r²SCAN+rVV10 of a compound of Sb, Te, Hg or Tl can be too wide as well as too narrow.", "With spin–orbit coupling a gap in r²SCAN+rVV10 is usually too narrow, so it needn't be nearer the real one than the gap without."], "caution": "Some of these results are doubtful; see the notes after them.", "structure": {"cell": {"a": 4.509, "b": 14.891, "c": 11.219}, "sites": [["Ba", "4c", 0, 0.2661, 0.25], ["La", "4a", 0, 0, 0], ["Au", "4c", 0, 0.5305, 0.25], ["Te", "8f", 0, 0.3518, 0.5605], ["Se", "4c", 0, 0.9263, 0.25]], "relaxed_in": "r²SCAN+rVV10", "starting_structure": "a calculated one from the Open Quantum Materials Database"}, "values": {"r²SCAN_gap_without_the_coupling_eV": 1.21, "r²SCAN_gap_with_the_coupling_eV": 1.1, "valence_top_at": "Γ", "conduction_bottom_at": "near k = (0, 0.88, 0)", "valence_spin_splitting_meV": 0, "valence_spin_splitting_coefficient_α_eV_Å": 0, "conduction_spin_splitting_meV": 0, "conduction_spin_splitting_coefficient_α_eV_Å": 0}, "ground_state": {"method": "r²SCAN+rVV10", "program": "dft", "energy_above_hull_meV_per_atom": 19, "magnetic_order": "none"}, "notes_on_the_results": {"notes": ["Without the coupling, the valence edge at Γ has three levels within 216 meV. With it, the second pair of levels there lies 140 meV lower than the first, and the third 382 meV lower. The closest fit to one threefold level has a split-off energy of 273 meV. That doesn't count as a value, since without the coupling another level lies only 263 meV beyond them, and may be among those pairs.", "Without the coupling, the conduction edge isn't a threefold level that lies clear of the other bands, so it gets no split-off energy."]}, "run_times": {"this_property": ["r²SCAN single point, 2 runs (12 atoms): 14 s (24 k-points) and 26 s (120 k-points) on 4 vCPUs (AMD EPYC).", "r²SCAN single point with band energies (12 atoms, 24 k-points, bands at 49 k-points): 9 s on 16 vCPUs (AMD EPYC).", "r²SCAN single point with band energies, 2 runs (12 atoms, 24 k-points): 16 s (bands at 7 k-points) and 19 s (bands at 8 k-points) on 4 vCPUs (AMD EPYC).", "r²SCAN+SOC single point with band energies (12 atoms, 24 k-points, with a search for the band edges over many further k-points): 36 s on 16 vCPUs (AMD EPYC).", "Together these used 17 vCPU-minutes."]}}